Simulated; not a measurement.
{"formula": "Ca3Al2Si3O12", "space_group": "Ia-3d", "property": "the elastic constants, and the bulk, shear and Young's moduli", "method": {"name": "small strains, starting from the crystal as relaxed in revTPSS", "program": "VASP 6.6.1", "run_in": "revTPSS", "as_run": ["VASP strained the relaxed crystal, in revTPSS."], "in_general": "The cell is strained slightly along each independent direction, its atoms are relaxed, and the elastic constants are read from the stresses, in the ground state's own method and magnetic order. The moduli are Hill's means for a dense polycrystal at 0 K. They say how a perfect crystal gives at first, and nothing of when it yields or breaks. Our DFT code, VASP or ABINIT gives the forces and stresses, and our own scripts fit the constants to them. Outside our DFT code they also relax the atoms, and they correct VASP's stress for its cutoff."}, "notes": ["VASP strained the relaxed crystal, in revTPSS."], "values": {"bulk_modulus_in_GPa": 161, "shear_modulus_in_GPa": 102, "Young's_modulus_in_GPa": 252}, "structure": {"cell": {"a": 11.884}, "sites": [["Ca", "24c", 0.125, 0, 0.25], ["Al", "16a", 0, 0, 0], ["Si", "24d", 0.375, 0, 0.25], ["O", "96h", 0.038, 0.0456, 0.6511]], "relaxed_in": "revTPSS", "starting_structure": "a measured one from the Crystallography Open Database"}, "notes_on_the_results": {"notes": ["Elastic constants in GPa (atoms relaxed under strains of about 1%): C₁₁ = 306, C₁₂ = 88.7, C₄₄ = 97.1.", "A polycrystal, by Hill's mean: bulk modulus 161 GPa, shear modulus 102 GPa, Young's modulus 252 GPa, Poisson's ratio 0.24."]}, "run_times": {"this_calculation": ["The learned potential PET-OMat, finite-difference Hessian to precondition DFT's relaxation, 2 runs (80 atoms): 19 to 20 s each on 4 vCPUs (Intel Xeon).", "VASP, revTPSS relaxation in a fixed cell for the elastic constants, 2 runs (80 atoms, 3×3×3 k-mesh, 3 steps): 23 min each on 32 vCPUs (AMD EPYC).", "Together these used 25 vCPU-hours."]}}